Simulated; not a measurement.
{"formula": "C11H8Cl2N2O2", "space_group": "P-1", "property": "refractive index and optical absorption", "method": {"name": "r²SCAN+rVV10 by independent particles, moved to HSE06's gap, without excitons, local fields, phonons or spin–orbit coupling", "program": "dft", "known_error": "In our tests on three crystals of molecules or rare-gas atoms the refractive index was 6 to 9% too high, partly because their relaxed cells are denser than the measured ones."}, "notes": ["Local fields, which are strong in a molecule or a molecular ion, would lower the index most along its bonds, and can halve the birefringence, though they hardly changed a carbonate's.", "The onsets rest on HSE06's gap, which is too narrow in such crystals, and leave out excitons, which lower a real edge and so take back much of that error, or reverse it. In our two tests, that gap lay 0.3 and 0.4 eV above the measured edge of absorption.", "Coordinates of k are in the reciprocal axes of the conventional cell.", "The remaining notes are on the crystal's structure and ground state.", "In a crystal of molecules, the gap in r²SCAN+rVV10 was typically 35 to 45% narrower than by G₀W₀ in our tests."], "values": {"refractive_index_at_long_wavelengths": 1.78, "electronic_permittivity": 3.16, "refractive_index_at_589_nm": 1.82, "refractive_index_at_589_nm_by_polarisation": {"at 33° from a": 1.63, "at 27° from b": 1.85, "at 25° from c": 1.97}, "birefringence_at_long_wavelengths": 0.301, "birefringence_at_589_nm": 0.337, "abbe_number": 24, "onset_of_direct_absorption_at_1_per_μm_eV": 4.52, "onset_above_band_gap_eV": 1.0, "onset_of_direct_absorption_at_10_per_μm_eV": 4.62, "direct_absorption_at_589_nm_per_μm": 0, "efficiency_of_an_ideal_solar_cell_0.5_μm_thick_by_direct_absorption_percent": 0.1}, "structure": {"cell": {"a": 4.064, "b": 10.158, "c": 13.163, "alpha": 88.31, "beta": 85.98, "gamma": 87.82}, "sites": [["C", "2i", 0.0726, 0.1677, 0.048], ["C", "2i", 0.0868, 0.8348, 0.7706], ["C", "2i", 0.0876, 0.1106, 0.1444], ["C", "2i", 0.1204, 0.7179, 0.9632], ["C", "2i", 0.1946, 0.7433, 0.5464], ["C", "2i", 0.2742, 0.8692, 0.5965], ["C", "2i", 0.2843, 0.7216, 0.7846], ["C", "2i", 0.3003, 0.6625, 0.8808], ["C", "2i", 0.2786, 0.2411, 0.6703], ["C", "2i", 0.388, 0.6084, 0.399], ["C", "2i", 0.3957, 0.3691, 0.6834], ["H", "2i", 0.1026, 0.1869, 0.7188], ["H", "2i", 0.2103, 0.1236, 0.9836], ["H", "2i", 0.257, 0.9525, 0.5429], ["H", "2i", 0.2361, 0.5264, 0.422], ["H", "2i", 0.3268, 0.4346, 0.7448], ["H", "2i", 0.4303, 0.679, 0.721], ["H", "2i", 0.4553, 0.575, 0.892], ["H", "2i", 0.5291, 0.8629, 0.6189], ["O", "2i", 0.0107, 0.3326, 0.4196], ["O", "2i", 0.0489, 0.8987, 0.68], ["N", "2i", 0.384, 0.7192, 0.4562], ["N", "2i", 0.4096, 0.1879, 0.586], ["Cl", "2i", 0.1408, 0.6445, 0.0837], ["Cl", "2i", 0.3189, 0.9661, 0.1607]], "relaxed_in": "r²SCAN+rVV10", "starting_structure": "a measured one from the Crystallography Open Database"}, "ground_state": {"method": "r²SCAN+rVV10", "program": "dft", "energy_above_hull_meV_per_atom": 370, "magnetic_order": "none"}, "notes_on_the_results": {"notes": ["Every transition is moved up by 0.88 eV, which makes the least direct gap 3.62 eV, as in HSE06. The band gap in HSE06 is 3.53 eV, and without phonons nothing is absorbed between the two.", "The transition across r²SCAN+rVV10's least direct gap, at the zone-boundary point k = (0, 0, 0.5), is forbidden or nearly so: its Kane energy 2|p|²/m is under 0.01 eV. The first transition at that point whose mean Kane energy is 1 eV or more lies 1.03 eV higher.", "Direct absorption that is under 1 per μm, but can still matter in a thick piece, begins at the least direct gap of 3.62 eV.", "Some polarisation reaches 1 per μm at 3.76 eV, and each has done so by 4.63 eV. But they don't all reach it at once until 4.86 eV.", "Up to 11 eV, the mean ε₂, smoothed by 0.1 eV, has peaks of 1.7 at 4.8 eV, 5.3 at 5.5 eV, 1.8 at 7.9 eV and 2.3 at 10.5 eV.", "The remaining notes are on the crystal's structure and ground state.", "Its volume ends 7% smaller than in the measured structure from which it began. The calculation leaves out thermal and zero-point expansion."]}, "run_times": {"this_property": ["HSE06 single point with band energies (50 atoms, 20 k-points, bands at 4 k-points): 34 s on 32 vCPUs (Intel Xeon).", "r²SCAN+rVV10 single point with independent-particle optics (50 atoms, 42 k-points, 215 bands, k·p interpolation between the k-points): 44 s on 16 vCPUs (AMD EPYC).", "r²SCAN+rVV10 single point with independent-particle optics (50 atoms, 42 k-points, 1 k-point for the optics, 72 empty bands): 28 s on 16 vCPUs (AMD EPYC).", "Together these used 37 vCPU-minutes."]}}